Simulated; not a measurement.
{"formula": "WN", "space_group": "P-6m2", "property": "dilute substitutional solute", "of": {"solute": "Pt"}, "method": {"name": "r²SCAN supercell, relaxed in a fixed cell and corrected for its strain", "program": "dft", "known_error": "In pure non-magnetic metals, plain r²SCAN missed 22 measured heats of solution by 0.13 eV on average and up to 0.5, 32 changes of volume by 0.6 Å³ and up to 3.8, with transition metals' the worst, and 18 bindings with a vacancy by 0.07 eV and up to 0.2, and all three heats at saturation were 0.3 to 0.7 eV too high; no compound was checked."}, "notes": ["One atom of Pt took the place of one of W or N in a supercell of 64 atoms that repeats every 9.5 Å, and the atoms were relaxed in the fixed cell. Each of two unlike sites was calculated.", "No site between the atoms was calculated. Each relaxation kept its starting symmetry, so a lower form with less would have been missed. Zero-point motion and the entropy of vibrations are left out.", "The values leave out spin–orbit coupling.", "The remaining notes are on the crystal's structure and ground state.", "A real form can lie above another if it is made at high pressure or temperature. DFT can also misrank two forms, as r²SCAN puts rutile above anatase, and hcp Co above bcc."], "values": {"replaces": "W", "heat_of_solution_from_its_element_eV": 1.18, "chemical_potential_of_the_replaced_atom_for_that_heat_from_its_element_eV": 0.0, "heat_of_solution_at_saturation_eV": 1.7, "change_of_volume_Å3_per_solute_atom": 4.3}, "structure": {"cell": {"a": 2.852, "c": 2.891}, "sites": [["W", "1a", 0, 0, 0], ["N", "1d", "1/3", "2/3", 0.5]], "relaxed_in": "r²SCAN", "starting_structure": "a calculated one from the Materials Project"}, "ground_state": {"method": "r²SCAN", "program": "dft", "energy_above_hull_meV_per_atom": 326, "magnetic_order": "none"}, "notes_on_the_results": {"notes": ["Its heat of solution on W is 1.18 eV, counted from fcc Pt (space group Fm-3m). By these energies the host can't form from its gas at 1000 K and 1 bar, so that is in the growth that needs the least of it, with a chemical potential, counted from the element at 0 K, of 0.00 eV for W, in equilibrium with elemental W. It would be 2.49 eV on N. At saturation the heat on W is 1.70 eV, with chemical potentials, counted from the elements at 0 K, of −0.52 eV for Pt and 0.00 eV for W, in equilibrium with elemental W and solid WPt₂ from the Materials Project. The higher that is, the less dissolves. The host lies 313 meV per atom above its competing phases, which set the chemical potentials. Its own atoms' are on average that much higher, and one element's may be several times that, which would shift the heats.", "Relaxing moves the nearest atoms: 6 N by 0.23 Å outwards on average. By the cell's stress and the host's bulk modulus, each atom of Pt would swell the crystal by 4.3 Å³, or 42% of a mean atom's volume. For the fixed cell's strain, 0.02 eV has been taken off its energy there. The Pt has next to no moment.", "The remaining notes are on the crystal's structure and ground state.", "The crystal lies 326 meV per atom above another structure of this formula, one from OQMD in space group Pm-3m."]}, "run_times": {"this_property": ["Choice of a supercell: 3 s on 16 vCPUs (AMD EPYC).", "r²SCAN single point, 3 runs (2 atoms, 6,912 k-points): 20 to 26 s each on 4 vCPUs (AMD EPYC), summing to 67 s.", "r²SCAN single point, 4 runs (64 atoms): from 42 s (3×3×3 k-mesh, spin-polarised) to 2.0 min (6×6×6 k-mesh) on 16 vCPUs (AMD EPYC), summing to 5.4 min.", "r²SCAN relaxation in a fixed cell, 4 runs (64 atoms, 3×3×3 k-mesh): from 38 s (5 steps) to 61 s (8 steps) on 16 vCPUs (AMD EPYC), summing to 3.4 min.", "Together these used 2.4 vCPU-hours.", "Its runs, timed or not, include those on the perfect crystal, but not any shared ones behind its elements' energies and its competing phases."]}}